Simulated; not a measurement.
{"formula": "Ba3Bi2O6", "space_group": "I4/mmm", "property": "dielectric response", "method": {"name": "r²SCAN perturbation theory, at 0 K", "program": "dft", "known_error": "In our tests of r²SCAN on salts of Pb or Bi, without spin–orbit coupling, the static permittivity was typically 17% from the measured one and up to 68% (12 crystals), and no electronic permittivity under 10 was compared with a measurement."}, "notes": ["The indices and the reflectance, at normal incidence, hold well below the gap and above the vibrations, and the polarisability is by Clausius and Mossotti's relation. A single permittivity is a mean over directions, and the single index and the reflectance follow from the mean electronic permittivity. The principal indices are listed lowest first, and the birefringence is their spread.", "Tensors have x along a and y in the plane of a and b, and a Born tensor is that of the atom at its site's listed position, with a row for each direction of the field. An element's sites are numbered in the structure's order.", "The listed frequencies are harmonic, at Γ and transverse, with each degenerate set given once. Stability away from Γ wasn't calculated."], "caution": "Some of these results are doubtful; see the notes after them.", "structure": {"cell": {"a": 4.569, "c": 20.377}, "sites": [["Ba", "2a", 0, 0, 0], ["Ba", "4e", 0, 0, 0.1808], ["Bi", "4e", 0, 0, 0.4067], ["O", "4e", 0, 0, 0.3041], ["O", "8g", 0, 0.5, 0.0927]], "relaxed_in": "r²SCAN", "starting_structure": "a calculated one, made by putting other elements into a structure from the Materials Project or the Crystallography Open Database and relaxing it with the learned potential PET-OMat"}, "values": {"static_permittivity": 78.0, "electronic_permittivity": 5.7, "ionic_permittivity": 72.3, "refractive_index": 2.39, "principal_refractive_indices": [2.242, 2.456, 2.456], "birefringence": 0.214, "reflectance_below_the_gap": 0.168, "electronic_polarisability_Å3_per_formula_unit": 31.0, "static_permittivity_tensor": [[108, 0, 0], [0, 108, 0], [0, 0, 18.0]], "electronic_permittivity_tensor": [[6.03, 0, 0], [0, 6.03, 0], [0, 0, 5.03]], "born_charges_e": [{"site": "Ba1", "mean": 2.85, "tensor": [[2.93, 0, 0], [0, 2.93, 0], [0, 0, 2.69]]}, {"site": "Ba2", "mean": 2.72, "tensor": [[2.37, 0, 0], [0, 2.37, 0], [0, 0, 3.41]]}, {"site": "Bi", "mean": 4.66, "tensor": [[5.78, 0, 0], [0, 5.78, 0], [0, 0, 2.43]]}, {"site": "O1", "mean": -2.67, "tensor": [[-1.81, 0, 0], [0, -1.81, 0], [0, 0, -4.38]]}, {"site": "O2", "mean": -3.07, "tensor": [[-5.96, 0, 0], [0, -1.85, 0], [0, 0, -1.4]]}], "infrared_active_frequencies_cm-1": [41, 71, 97, 119, 141, 160, 214, 228, 531], "permittivity_that_each_adds": [11.0, 31.5, 2.73, 5.65, 0.28, 15.5, 0.68, 4.4, 0.65], "other_optical_frequencies_cm-1": [42, 57, 102, 137, 139, 154, 173, 202, 225, 292, 571], "highest_polar_longitudinal_frequency_cm-1": 635}, "ground_state": {"method": "r²SCAN", "program": "dft", "energy_above_hull_meV_per_atom": 42, "magnetic_order": "none"}, "notes_on_the_results": {"notes": ["The least direct gap is only 1.29 eV in r²SCAN, whose gaps are usually too narrow, and spin–orbit coupling is left out, so the electronic permittivity and the figures that follow from it may be far off.", "Of the 72.3 that the ions add to the mean permittivity, 31.5 comes from the vibration at 71 cm⁻¹ (kinetic energy 58% Ba, 30% O and 12% Bi), 15.5 from that at 160 cm⁻¹ (75% O and 23% Bi) and 11.0 from that at 41 cm⁻¹ (83% Ba and 14% O). The polar vibrations' mean frequency, weighted by what each adds and taken over inverse squares, is 72 cm⁻¹.", "The lowest optical vibration's kinetic energy is 83% Ba and 14% O, and the highest one's 95% O.", "The structure's symmetry forbids piezoelectricity.", "The remaining notes are on the crystal's structure and ground state.", "The crystal lies 42 meV per atom above another structure of this formula, one built by analogy with a form of Ba₃Sb₂O₆, in space group P-1.", "At its size, the gap in r²SCAN is typically 20 to 40% too narrow, by our tests, and can be under half the real one."]}, "run_times": {"this_property": ["r²SCAN DFPT Γ-point phonons, permittivity and Born charges with their ground state (11 atoms, 100 k-points, further k-points of its own for the field's response): 53 s on 16 vCPUs (AMD EPYC).", "r²SCAN DFPT Γ-point phonons with their ground state (11 atoms, 512 k-points): 86 s on 16 vCPUs (AMD EPYC).", "Together these used 37 vCPU-minutes."]}}